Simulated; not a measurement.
{"formula": "MnRh3Ir12", "space_group": "P4/mmm", "property": "altermagnetism and spin splitting", "method": {"name": "r²SCAN", "program": "dft", "known_error": "Its classing of a given order agreed with a second analysis for all 137 antiferromagnets in our tests, so it is as sure as the calculated order and structure."}, "notes": ["In the calculated order, spins are parallel out to 13.80 Å, and opposed in 1/3 of the Mn–Mn pairs at 15.32 Å and in half at 15.79 Å. The real crystal's pattern can be another.", "The values leave out spin–orbit coupling.", "The remaining notes are on the crystal's structure and ground state.", "r²SCAN can give a metal moments that are too large, or that the real one lacks, and can choose the wrong order."], "values": {"is_altermagnet": false, "largest_spin_moment_within_a_sphere_μB": 3.37}, "structure": {"cell": {"a": 3.829, "c": 15.324}, "sites": [["Mn", "1a", 0, 0, 0], ["Rh", "1b", 0, 0, 0.5], ["Rh", "2g", 0, 0, 0.2506], ["Ir", "1c", 0.5, 0.5, 0], ["Ir", "1d", 0.5, 0.5, 0.5], ["Ir", "2h", 0.5, 0.5, 0.2492], ["Ir", "4i", 0, 0.5, 0.1245], ["Ir", "4i", 0, 0.5, 0.3747]], "relaxed_in": "r²SCAN", "starting_structure": "a calculated one from the Alexandria database"}, "ground_state": {"method": "r²SCAN", "program": "dft", "energy_above_hull_meV_per_atom": 22, "magnetic_order": "antiferromagnetic"}, "notes_on_the_results": {"notes": ["It isn't an altermagnet, since a translation takes one spin's atoms to the other's, which makes the two spins' bands the same at every k-point. None of the orders that were searched is one."]}}